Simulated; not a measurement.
{"formula": "Y8NiAg2", "space_group": "C2/m", "property": "magnetic moments under pressure", "method": {"name": "r²SCAN, from cells of slightly less and more volume with the shape and atoms relaxed, at 0 K", "program": "dft", "known_error": "In our tests of r²SCAN on three strongly magnetic metals, the net moment's fall with pressure was within 12% of the measured one in two of them, but three times too small in YFe₂, and in 29 crystals whose d ln m/d ln V was 1 or more, another meta-GGA found no magnetic order in half, and typically differed by a factor of two in the rest."}, "notes": ["The remaining notes are on the crystal's structure and ground state.", "r²SCAN can give a metal moments that are too large, or that the real one lacks, and can choose the wrong order."], "values": {"log_moment_slope_with_log_volume": 0.51, "hydrostatic_bulk_modulus_GPa": 52.7}, "structure": {"cell": {"a": 17.567, "b": 5.224, "c": 6.8, "beta": 107.06}, "sites": [["Y", "4i", 0.0887, 0, 0.4349], ["Y", "4i", 0.1602, 0, 0.9705], ["Y", "4i", 0.2993, 0, 0.6857], ["Y", "4i", 0.4711, 0, 0.2098], ["Ni", "2a", 0, 0, 0], ["Ag", "4i", 0.3152, 0, 0.2771]], "relaxed_in": "r²SCAN", "starting_structure": "a calculated one from the Alexandria database"}, "ground_state": {"method": "r²SCAN", "program": "dft", "energy_above_hull_meV_per_atom": 54, "magnetic_order": "antiferromagnetic"}, "notes_on_the_results": {"notes": ["With 2% less and more volume (steps of 0.02 in ln V), and the shape and atoms relaxed, in the same magnetic order, the pressure changes by +1.09 and −1.01 GPa, which is a bulk modulus of 52.7 GPa. Each 1% of volume changes a by 0.36%, b by 0.31% and c by 0.29%, and the angles too.", "The integral of the spin density's size, which is 0.23 μB per atom, changes by −1.13% when squeezed and by +0.89% when stretched, so d ln m/d ln V is 0.51."]}, "run_times": {"this_property": ["r²SCAN relaxation in a fixed cell, 7 runs (22 atoms, 144 k-points, spin-polarised): from 2.0 min (2 steps) to 5.7 min (4 steps) on 16 vCPUs (Intel Xeon), summing to 28 min."]}}